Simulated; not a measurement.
{"subject": "A step of wet etching: the Si–N bond of SiH(OH)₂–NHSiH₃, attacked in water by HF₂⁻ with NH₄⁺, with 3 further water molecules", "context": "The cluster is a free molecule that stands for one site of silicon nitride, with no lattice to hold it. The etchant is met in buffered HF. Clusters and etchants are crossed systematically, so this needn't be a workable etch, and one step's rate isn't a film's etch rate.", "cluster_smiles": "O[SiH:1](O)[NH:2][SiH3]", "etchant_smiles": "[F-:3].F.[NH4+]", "numbered_atoms": "1 is the centre, 2 leaves it, and 3 or an atom like it attacks. Protons on N, O, S and halogens are free to move, so the names are of the starting forms.", "total_charge": 0, "method": {"search": "A learned potential (OrbMol-v2), with a correction for the solvent that we fitted to DFT, searched at random for the complexes, intermediates and saddles, with protons passing directly or by way of the other molecules. It kept only paths on which the named etchant breaks the named bond, though a water may bind the centre too, and which leave the cluster's other bonds whole. So an attack by another of the molecules, on another bond or on a capping group may be faster. Most of that search ran on a quicker network that we taught to copy the potential, which then refined the lowest. All structures are closed shells, so no path by way of radicals, or of the solid's own electrons and holes, was searched.", "structures_and_vibrations": "B3LYP-D4 in PySCF, in a C-PCM continuum of water with SMD's radii (but at least 2 Å for metals), then converged the lowest candidates, followed each saddle downhill to both its ends by relaxations in short steps, and gave the vibrations, by differences of its forces. Its basis is def2-SVP on H to F, and def2-TZVP on heavier atoms without the main groups' f functions, with diffuse functions on N, chalcogens and halogens. Every structure, vibration and energy here is from DFT or beyond. ", "energies": "Final energies are single points by PySCF, in the def2-TZVPD basis with density fitting, in SMD's continuum of water at 25 °C, with SMD18's radii for Br and I and at least 2 Å for each metal. Elements past Kr have def2's scalar-relativistic core potentials, and there is no other relativity, no spin–orbit coupling and no counterpoise correction. The second continuum is C-PCM, with 1.2 times the van der Waals radii (1.32 Å for H, and at least 2.4 Å for metals) and no surface tensions. The values in a vacuum are on the same structures. There most ions with two or more negative charges don't bind their last electrons, which only the basis holds in. CCSD(T) is a composite estimate of its basis limit in a vacuum, with ωB97M-V's solvation energy added: Hartree–Fock in quadruple zeta, MP2's correlation extrapolated from triple and quadruple zeta (both by PySCF), and Psi4's DLPNO-CCSD(T) less its local MP2 in triple zeta, with its normal cut-offs, but for a tight one on pairs and looser ones on triples. The bases are jun-cc-pV(n+d)Z for H, B to F and Al to Cl, cc-pwCVnZ for the d block, and aug-cc-pwCVnZ less its highest diffuse shell for the heavier p block, with core potentials from Cu on. The d block's outer cores and the heavier p block's d shells are correlated, and other cores are frozen. On 14 small reactions of ours, the local approximation was 0.014 eV (0.6% of their mean size) from canonical CCSD(T) on average, and at most 0.04 eV (3%), and bound every complex a little too weakly.", "charges_and_bond_orders": "Charges, Wiberg's bond orders (both in intrinsic atomic orbitals) and frontier levels are ωB97M-V's in SMD. Atoms are numbered by their lines in that point's own structure, and angles are in degrees.", "free_energies": "A free energy adds to each method's energy the zero-point and thermal terms of a rigid rotor and harmonic oscillator, with Grimme's free-rotor entropy for soft modes, at 1 mol/L. Each state is the lowest arrangement that was found for it, with no symmetry number or entropy of conformers, so values are for one bond. Changes of conformer and of hydrogen bonds, the moves of protons away from an intermediate's centre or within the reactants' and products' complexes, and a metal's uptake of water are all taken to be fast.", "barriers_and_rates": "The barrier is the largest rise in free energy along the path, from the separate reactants, their complex, or any intermediate that is reached before that rise's top. B3LYP-D4, with estimated thermal terms, judges which minima off the path are so reached. But where such a minimum seemed deep enough to raise the barrier, and its way in lay within about 30 kJ/mol of that top, ωB97M-V at 25 °C settles it for all methods. Every method's barrier is along the path that is lowest by ωB97M-V, which needn't be its own lowest. Rates are Eyring's, with no tunnelling or recrossing. The continuum is that of pure water at 25 °C at every temperature, which is a rough stand-in for a hot or concentrated bath, and its own entropy is counted in the energy. Bringing molecules together costs a gas's entropy here, so a barrier from the separate reactants probably grows too fast with temperature, by roughly 15 kJ/mol in 100 K, and these rates give no reliable activation energy."}, "known_errors": "These calculations missed their check against measurements, in every method. On 31 measured rates of molecules in water, ωB97M-V's barriers are 13 kJ/mol (17%) off on average, which is over a hundredfold in rate. It orders 49 of 53 clearly different pairs of molecules' rates rightly, but its differences are about as far off as the measured ones are large. Against 19 etch rates of Si, Ge and their compounds, each taken as one site's barrier, it's 27 kJ/mol (30%) off, and orders only 16 of 21 clear pairs rightly, so it doesn't predict selectivities. Its 22 activation energies are 30 kJ/mol (51%) too low on average. No molecule tested an oxidation, fluoride's attack on Si, or any bond of Si or Ge but Si–O, and nothing tested HfO₂, ZrO₂, a low-k film or any III–V compound but AlN. For Si–N bonds, ωB97M-V's barriers are 38 kJ/mol (40%) too low on average against six etch rates of silicon nitride, and they wrongly make it faster than silica in dilute HF. In our own tests, three new searches in place of the one, with an earlier and less thorough way of following them up, moved 102 barriers by 4 kJ/mol (6%) on average, 13 of them by over 10, and by at most 26. Converging and vibrating the structures again in a triple-zeta basis on every atom moved 21 smaller cases' barriers by 1.2 kJ/mol (1.4%) on average, and by at most 4. The forces leave out the grid's response. Adding it, on a finer grid, moved 34 structures' free energies by 0.3 kJ/mol on average (0.4% of a typical barrier), and by at most 3.", "separate_reactants": {"about": "The zero of every level is the cluster alone at 1 mol/L, and the etchant together with its waters at 1 mol/L, each in the continuum. That leaves out the coming together of HF₂⁻ and NH₄⁺ from a dilute bath, whose free energy is +11 kJ/mol by ωB97M-V at 1 mol/L, from three waters round each.", "cluster": {"centre": "Si2", "centre's_charge": 1.65, "centre's_neighbours": [{"atoms": "Si2–N4", "group": "NH(Si), which leaves", "length_ang": 1.708, "bond_order": 0.79, "charge": -1.21, "hydrogen_bonds_accepted": 0}, {"atoms": "Si2–O1", "group": "OH", "length_ang": 1.649, "bond_order": 0.76, "charge": -0.91, "hydrogen_bonds_accepted": 0, "angle_from_the_leaving_atom": 112}, {"atoms": "Si2–O3", "group": "OH", "length_ang": 1.65, "bond_order": 0.73, "charge": -0.92, "hydrogen_bonds_accepted": 0, "angle_from_the_leaving_atom": 103}, {"atoms": "Si2–H7", "group": "H", "length_ang": 1.475, "bond_order": 0.84, "charge": -0.22, "angle_from_the_leaving_atom": 116}], "highest_filled_eV": -9.888, "lowest_empty_eV": 0.871}, "etchant_with_its_waters": {"molecules": "HF₂⁻ + NH₄⁺ + 3 H₂O", "highest_filled_eV": -11.541}}, "mechanism": "associative: the centre takes a new group, and the bond breaks afterwards", "lowest_path_found": [{"point": "the reactants' complex", "molecules": "Si₂H₇NO₂ + HF₂⁻ + NH₄⁺ + 3 H₂O", "free_energy_at_25_C_kJ_per_mol": {"ωB97M-V": 11.1, "PBE0-D3(BJ)": 6.6, "r²SCAN-D4": 3.7, "LC-ωPBE-D3(BJ)": 14.0, "ωB97M-V in C-PCM": 12.6}, "energy_without_thermal_terms_by_ωB97M-V_kJ_per_mol": -48.9, "centre": "Si2", "centre's_charge": 1.63, "centre's_neighbours": [{"atoms": "Si2–N4", "group": "NH(Si), which leaves", "length_ang": 1.713, "bond_order": 0.78, "charge": -1.21, "hydrogen_bonds_accepted": 0}, {"atoms": "Si2–O1", "group": "OH", "length_ang": 1.643, "bond_order": 0.75, "charge": -0.93, "hydrogen_bonds_accepted": 0, "angle_from_the_leaving_atom": 103}, {"atoms": "Si2–O3", "group": "OH", "length_ang": 1.647, "bond_order": 0.76, "charge": -0.92, "hydrogen_bonds_accepted": 1, "angle_from_the_leaving_atom": 114}, {"atoms": "Si2–H13", "group": "H", "length_ang": 1.478, "bond_order": 0.84, "charge": -0.23, "angle_from_the_leaving_atom": 112}], "imaginary_modes_counted_as_real_per_cm": ["16i"]}, {"point": "saddle 1", "what": "Between the two ends of its descents, Si2–F6 forms.", "unstable_mode_per_cm": "77i", "that_mode_mostly_changes": ["Si2–F6"], "free_energy_at_25_C_kJ_per_mol": {"ωB97M-V": 37.9, "PBE0-D3(BJ)": 41.2, "r²SCAN-D4": 38.9, "LC-ωPBE-D3(BJ)": 42.1, "ωB97M-V in C-PCM": 36.3}, "energy_without_thermal_terms_by_ωB97M-V_kJ_per_mol": -20.5, "centre": "Si2", "centre's_charge": 1.61, "centre's_neighbours": [{"atoms": "Si2–N4", "group": "NH(Si), which leaves", "length_ang": 1.718, "bond_order": 0.79, "charge": -1.19, "hydrogen_bonds_accepted": 0}, {"atoms": "Si2–O1", "group": "OH", "length_ang": 1.677, "bond_order": 0.68, "charge": -0.89, "hydrogen_bonds_accepted": 1, "angle_from_the_leaving_atom": 117}, {"atoms": "Si2–O3", "group": "OH", "length_ang": 1.694, "bond_order": 0.66, "charge": -0.89, "hydrogen_bonds_accepted": 1, "angle_from_the_leaving_atom": 103}, {"atoms": "Si2–F6", "group": "F", "length_ang": 2.214, "bond_order": 0.19, "charge": -0.61, "hydrogen_bonds_accepted": 1, "angle_from_the_leaving_atom": 81}, {"atoms": "Si2–H13", "group": "H", "length_ang": 1.468, "bond_order": 0.83, "charge": -0.23, "angle_from_the_leaving_atom": 119}]}, {"point": "intermediate 1", "what": "an adduct", "molecules": "Si₂H₇NO₂F⁻ + HF + NH₄⁺ + 3 H₂O", "free_energy_at_25_C_kJ_per_mol": {"ωB97M-V": 31.0, "PBE0-D3(BJ)": 29.1, "r²SCAN-D4": 21.9, "LC-ωPBE-D3(BJ)": 31.0, "ωB97M-V in C-PCM": 31.8}, "energy_without_thermal_terms_by_ωB97M-V_kJ_per_mol": -37.0, "centre": "Si2", "centre's_charge": 1.62, "centre's_neighbours": [{"atoms": "Si2–N4", "group": "NH(Si), which leaves", "length_ang": 1.736, "bond_order": 0.76, "charge": -1.18, "hydrogen_bonds_accepted": 0}, {"atoms": "Si2–O1", "group": "OH", "length_ang": 1.808, "bond_order": 0.5, "charge": -0.86, "hydrogen_bonds_accepted": 2, "angle_from_the_leaving_atom": 90}, {"atoms": "Si2–O3", "group": "OH", "length_ang": 1.704, "bond_order": 0.66, "charge": -0.89, "hydrogen_bonds_accepted": 1, "angle_from_the_leaving_atom": 121}, {"atoms": "Si2–F6", "group": "F", "length_ang": 1.766, "bond_order": 0.44, "charge": -0.66, "hydrogen_bonds_accepted": 0, "angle_from_the_leaving_atom": 89}, {"atoms": "Si2–H13", "group": "H", "length_ang": 1.487, "bond_order": 0.81, "charge": -0.26, "angle_from_the_leaving_atom": 123}]}, {"point": "saddle 2", "what": "Between the two ends of its descents, H25 moves from O9 to N4.", "unstable_mode_per_cm": "964i", "that_mode_mostly_changes": ["N4–H25", "O9–H25"], "free_energy_at_25_C_kJ_per_mol": {"ωB97M-V": 48.5, "PBE0-D3(BJ)": 44.0, "r²SCAN-D4": 32.4, "LC-ωPBE-D3(BJ)": 46.9, "ωB97M-V in C-PCM": 57.3}, "energy_without_thermal_terms_by_ωB97M-V_kJ_per_mol": -23.6, "centre": "Si2", "centre's_charge": 1.62, "centre's_neighbours": [{"atoms": "Si2–N4", "group": "NH(Si), which leaves", "length_ang": 1.819, "bond_order": 0.6, "charge": -1.08, "hydrogen_bonds_accepted": 1}, {"atoms": "Si2–O1", "group": "OH", "length_ang": 1.675, "bond_order": 0.72, "charge": -0.91, "hydrogen_bonds_accepted": 0, "angle_from_the_leaving_atom": 118}, {"atoms": "Si2–O3", "group": "OH", "length_ang": 1.765, "bond_order": 0.57, "charge": -0.91, "hydrogen_bonds_accepted": 1, "angle_from_the_leaving_atom": 93}, {"atoms": "Si2–F6", "group": "F", "length_ang": 1.785, "bond_order": 0.41, "charge": -0.63, "hydrogen_bonds_accepted": 1, "angle_from_the_leaving_atom": 87}, {"atoms": "Si2–H13", "group": "H", "length_ang": 1.481, "bond_order": 0.83, "charge": -0.23, "angle_from_the_leaving_atom": 117}], "other_changing_bonds": [{"atoms": "N4–H25", "length_ang": 1.328, "bond_order": 0.4}, {"atoms": "O9–H25", "length_ang": 1.198, "bond_order": 0.44}]}, {"point": "intermediate 2", "what": "an adduct", "molecules": "Si₂H₈NO₂F + F⁻ + NH₄⁺ + 3 H₂O", "free_energy_at_25_C_kJ_per_mol": {"ωB97M-V": -0.2, "PBE0-D3(BJ)": 1.1, "r²SCAN-D4": -5.4, "LC-ωPBE-D3(BJ)": 2.1, "ωB97M-V in C-PCM": 1.7}, "energy_without_thermal_terms_by_ωB97M-V_kJ_per_mol": -81.4, "centre": "Si2", "centre's_charge": 1.65, "centre's_neighbours": [{"atoms": "Si2–N4", "group": "NH₂(Si), which leaves", "length_ang": 2.031, "bond_order": 0.39, "charge": -0.95, "hydrogen_bonds_accepted": 0}, {"atoms": "Si2–O1", "group": "OH", "length_ang": 1.661, "bond_order": 0.72, "charge": -0.91, "hydrogen_bonds_accepted": 1, "angle_from_the_leaving_atom": 87}, {"atoms": "Si2–O3", "group": "OH", "length_ang": 1.682, "bond_order": 0.69, "charge": -0.89, "hydrogen_bonds_accepted": 1, "angle_from_the_leaving_atom": 86}, {"atoms": "Si2–F6", "group": "F", "length_ang": 1.71, "bond_order": 0.51, "charge": -0.65, "hydrogen_bonds_accepted": 0, "angle_from_the_leaving_atom": 178}, {"atoms": "Si2–H13", "group": "H", "length_ang": 1.477, "bond_order": 0.82, "charge": -0.24, "angle_from_the_leaving_atom": 87}]}, {"point": "saddle 3", "what": "Between the two ends of its descents, Si2–N4 breaks.", "unstable_mode_per_cm": "132i", "that_mode_mostly_changes": ["Si2–N4"], "free_energy_at_25_C_kJ_per_mol": {"ωB97M-V": 6.6, "PBE0-D3(BJ)": 11.3, "r²SCAN-D4": 1.2, "LC-ωPBE-D3(BJ)": 12.6, "ωB97M-V in C-PCM": 8.2}, "energy_without_thermal_terms_by_ωB97M-V_kJ_per_mol": -66.7, "centre": "Si2", "centre's_charge": 1.67, "centre's_neighbours": [{"atoms": "Si2–N4", "group": "NH₂(Si), which leaves", "length_ang": 2.458, "bond_order": 0.2, "charge": -0.98, "hydrogen_bonds_accepted": 0}, {"atoms": "Si2–O1", "group": "OH", "length_ang": 1.637, "bond_order": 0.76, "charge": -0.92, "hydrogen_bonds_accepted": 1, "angle_from_the_leaving_atom": 82}, {"atoms": "Si2–O3", "group": "OH", "length_ang": 1.648, "bond_order": 0.75, "charge": -0.91, "hydrogen_bonds_accepted": 1, "angle_from_the_leaving_atom": 86}, {"atoms": "Si2–F6", "group": "F", "length_ang": 1.661, "bond_order": 0.55, "charge": -0.62, "hydrogen_bonds_accepted": 0, "angle_from_the_leaving_atom": 174}, {"atoms": "Si2–H13", "group": "H", "length_ang": 1.467, "bond_order": 0.83, "charge": -0.22, "angle_from_the_leaving_atom": 77}]}, {"point": "the products' complex", "molecules": "SiH₃O₂F + SiH₅N + F⁻ + NH₄⁺ + 3 H₂O", "free_energy_at_25_C_kJ_per_mol": {"ωB97M-V": -20.9, "PBE0-D3(BJ)": -26.2, "r²SCAN-D4": -30.3, "LC-ωPBE-D3(BJ)": -17.4, "ωB97M-V in C-PCM": -24.2}, "energy_without_thermal_terms_by_ωB97M-V_kJ_per_mol": -83.1, "centre": "Si2", "centre's_charge": 1.74, "centre's_neighbours": [{"atoms": "Si2–N4", "group": "NH₂(Si), which leaves", "length_ang": 6.019, "bond_order": 0, "charge": -1.02, "hydrogen_bonds_accepted": 1}, {"atoms": "Si2–O1", "group": "OH", "length_ang": 1.613, "bond_order": 0.82, "charge": -0.96, "hydrogen_bonds_accepted": 0}, {"atoms": "Si2–O3", "group": "OH", "length_ang": 1.627, "bond_order": 0.78, "charge": -0.92, "hydrogen_bonds_accepted": 1}, {"atoms": "Si2–F6", "group": "F", "length_ang": 1.624, "bond_order": 0.6, "charge": -0.6, "hydrogen_bonds_accepted": 0}, {"atoms": "Si2–H13", "group": "H", "length_ang": 1.469, "bond_order": 0.84, "charge": -0.23}]}], "barrier": {"at_25_C_kJ_per_mol": {"ωB97M-V": 48.5, "PBE0-D3(BJ)": 44.0, "r²SCAN-D4": 38.9, "LC-ωPBE-D3(BJ)": 46.9, "ωB97M-V in C-PCM": 57.3}, "range_over_the_methods_kJ_per_mol": 18.4, "that_range_as_percent_of_ωB97M-V's_barrier": 38, "by_ωB97M-V_it_runs": "from the separate reactants to saddle 2", "its_parts_by_ωB97M-V_kJ_per_mol": {"energy_in_a_vacuum": -21.6, "the_continuum": -2.0, "zero_point_energy": 12.2, "thermal_enthalpy": -5.9, "minus_T_times_entropy": 65.8}, "the_same_rise_by_the_structures'_B3LYP-D4_kJ_per_mol": 53.3}, "rates": [{"celsius": 25, "barrier_by_ωB97M-V_kJ_per_mol": 48.5, "log10_of_the_rate_per_second_with_1_mol_per_L_of_etchant_with_its_parts_together": {"ωB97M-V": 4.3, "PBE0-D3(BJ)": 5.1, "r²SCAN-D4": 6.0, "LC-ωPBE-D3(BJ)": 4.6, "ωB97M-V in C-PCM": 2.8}}, {"celsius": 80, "barrier_by_ωB97M-V_kJ_per_mol": 60.5, "log10_of_the_rate_per_second_with_1_mol_per_L_of_etchant_with_its_parts_together": {"ωB97M-V": 3.9, "PBE0-D3(BJ)": 4.6, "r²SCAN-D4": 5.7, "LC-ωPBE-D3(BJ)": 4.2, "ωB97M-V in C-PCM": 2.6}}], "another_path": {"mechanism": "associative: the centre takes a new group, and the bond breaks afterwards", "points": ["the reactants' complex", {"point": "saddle 4", "what": "Between the two ends of its descents, Si2–F6 forms.", "unstable_mode_per_cm": "126i", "that_mode_mostly_changes": ["Si2–F6"], "free_energy_at_25_C_kJ_per_mol": {"ωB97M-V": 52.3, "PBE0-D3(BJ)": 51.8, "r²SCAN-D4": 46.1, "LC-ωPBE-D3(BJ)": 49.5, "ωB97M-V in C-PCM": 61.8}, "energy_without_thermal_terms_by_ωB97M-V_kJ_per_mol": -15.8, "centre": "Si2", "centre's_charge": 1.62, "centre's_neighbours": [{"atoms": "Si2–N4", "group": "NH₂(Si), which leaves", "length_ang": 1.834, "bond_order": 0.56, "charge": -0.98, "hydrogen_bonds_accepted": 0}, {"atoms": "Si2–O1", "group": "OH", "length_ang": 1.646, "bond_order": 0.76, "charge": -0.94, "hydrogen_bonds_accepted": 0, "angle_from_the_leaving_atom": 100}, {"atoms": "Si2–O3", "group": "OH", "length_ang": 1.642, "bond_order": 0.77, "charge": -0.9, "hydrogen_bonds_accepted": 0, "angle_from_the_leaving_atom": 112}, {"atoms": "Si2–F6", "group": "F", "length_ang": 2.361, "bond_order": 0.16, "charge": -0.69, "hydrogen_bonds_accepted": 2, "angle_from_the_leaving_atom": 77}, {"atoms": "Si2–H13", "group": "H", "length_ang": 1.461, "bond_order": 0.86, "charge": -0.18, "angle_from_the_leaving_atom": 113}]}, "intermediate 2", "saddle 3", "the products' complex"], "barrier_at_25_C_kJ_per_mol": {"ωB97M-V": 52.3, "PBE0-D3(BJ)": 51.8, "r²SCAN-D4": 46.1, "LC-ωPBE-D3(BJ)": 49.5, "ωB97M-V in C-PCM": 61.8}}, "net_reaction": {"about": "That bond's reaction with the neutral reagent, between separate molecules in the continuum with no explicit water, each at 1 mol/L but for water, which is pure. Against eight measured equilibria, ωB97M-V's net reactions are 28 kJ/mol (109%) too favourable for the four in which HF replaces a borate's OH, and 6 (47%) off on average for the rest. Against the NBS tables (Wagman et al., J. Phys. Chem. Ref. Data 11, Suppl. 2, 1982), ωB97M-V in SMD hydrates a lone HF 14 kJ/mol (43%) too weakly, and a water 4 kJ/mol (16%) too strongly, which by itself makes the side with HF too high.", "smiles": "F + O[SiH](O)N[SiH3] >> N[SiH3] + O[SiH](O)F", "free_energy_at_25_C_kJ_per_mol": {"ωB97M-V": -73.5, "PBE0-D3(BJ)": -69.2, "r²SCAN-D4": -76.9, "LC-ωPBE-D3(BJ)": -69.1, "CCSD(T)": -72.3, "ωB97M-V in C-PCM": -74.9}, "energy_without_thermal_terms_by_ωB97M-V_kJ_per_mol": -65.8}, "other_saddles_or_held_points": {"about": "These are the structures' own B3LYP-D4 energies, with no thermal terms, above the reactants' complex. None is on the paths above.", "list": [{"between": ["intermediate 1", "an adduct"], "is_a_saddle": true, "energy_kJ_per_mol": 24.9, "changing_bonds_ang": ["O–H 1.25", "O–H 1.17"]}, {"between": ["intermediate 2", "an adduct"], "is_a_saddle": true, "energy_kJ_per_mol": 26.9, "changing_bonds_ang": ["O–H 1.35", "F–H 1.14", "O–H 1.21", "O–H 1.10"]}, {"between": ["the reactants' complex", "an adduct"], "is_a_saddle": true, "energy_kJ_per_mol": 51.0, "changing_bonds_ang": ["Si–F 2.68", "O–H 1.43", "F–H 1.01"]}, {"between": ["the reactants' complex", "an adduct"], "is_a_saddle": true, "energy_kJ_per_mol": 63.3, "changing_bonds_ang": ["Si–F 2.30"]}]}, "starts_in_the_search": 9397, "series": ["Si(OH)₂R–NHSiH₃, in which what changes is the group R on the centre", "SiH(OH)₂–NHSiH₃ with each etchant"], "structures_ang": {"the separate cluster": ["O 0.982 -0.563 -2.240", "Si -0.048 -0.750 -0.965", "O -1.412 0.172 -1.075", "N 0.648 -0.229 0.505", "Si -0.038 0.747 1.766", "H 1.426 0.293 -2.352", "H -0.391 -2.183 -1.034", "H -2.083 -0.057 -1.736", "H 1.610 -0.528 0.670", "H -1.376 0.244 2.165", "H -0.198 2.170 1.367", "H 0.881 0.684 2.928"], "the reactants' complex": ["O -0.186 -1.505 1.230", "Si -0.211 -0.144 2.150", "O 0.428 1.152 1.360", "N -1.866 0.031 2.558", "Si -3.222 -0.929 2.066", "F 0.830 -1.253 -2.556", "F 1.762 -1.879 -0.563", "N 2.854 0.658 -0.085", "O -0.616 1.915 -0.962", "O 1.632 1.352 -2.561", "O -1.702 -0.455 -1.885", "H 0.555 -1.664 0.599", "H 0.648 -0.270 3.346", "H -0.011 1.465 0.512", "H -2.087 0.789 3.207", "H -4.439 -0.318 2.656", "H -3.119 -2.337 2.530", "H -3.374 -0.967 0.589", "H 1.297 -1.584 -1.581", "H 2.639 1.080 -1.010", "H 2.747 -0.369 -0.178", "H 2.140 0.984 0.596", "H 3.800 0.905 0.223", "H -1.117 1.116 -1.256", "H 0.171 1.907 -1.549", "H 1.914 1.726 -3.410", "H 1.362 0.424 -2.745", "H -2.000 -1.001 -1.141", "H -0.828 -0.828 -2.139"], "saddle 1": ["O 0.756 1.569 -0.823", "Si -0.405 0.384 -1.066", "O -1.740 1.189 -0.403", "N -0.902 0.097 -2.685", "Si -0.122 -0.723 -3.994", "F 1.382 -0.707 -1.785", "F 2.060 -2.484 -0.464", "N 0.008 0.151 3.007", "O 1.209 2.408 1.755", "O -2.656 0.405 2.032", "O 1.239 -2.266 2.138", "H 1.623 1.319 -1.180", "H -0.366 -0.732 -0.114", "H -1.979 2.060 -0.753", "H -1.833 0.453 -2.903", "H -1.081 -0.641 -5.132", "H 1.140 -0.089 -4.452", "H 0.133 -2.165 -3.752", "H 1.751 -1.688 -1.064", "H -0.994 0.159 2.711", "H 0.479 0.992 2.603", "H 0.476 -0.718 2.666", "H 0.062 0.186 4.029", "H 0.713 3.226 1.910", "H 1.039 2.179 0.810", "H -2.401 0.699 1.122", "H -3.148 -0.420 1.903", "H 2.008 -2.512 2.675", "H 1.547 -2.334 1.208"], "intermediate 1": ["O 1.475 -0.139 -0.724", "Si 0.098 -0.444 -1.855", "O 0.493 -2.101 -1.915", "N -1.017 0.156 -0.668", "Si -2.728 0.289 -0.818", "F -1.262 -0.729 -2.946", "F -0.296 -0.127 2.936", "N 1.502 2.497 0.124", "O 1.302 -1.274 1.637", "O 0.424 -3.513 0.434", "O -0.470 2.427 2.118", "H 2.335 -0.367 -1.107", "H 0.718 0.409 -2.903", "H -0.063 -2.586 -2.543", "H -0.643 0.403 0.246", "H -3.162 1.201 -1.908", "H -3.231 0.857 0.463", "H -3.427 -1.008 -1.025", "H 0.417 -3.048 -0.441", "H 1.219 3.114 -0.645", "H 2.415 2.802 0.475", "H 0.790 2.544 0.894", "H 1.561 1.503 -0.225", "H 1.407 -0.792 0.756", "H 0.438 -0.672 2.326", "H -0.503 -3.740 0.606", "H 0.951 -2.164 1.357", "H -0.429 1.506 2.468", "H -0.314 2.998 2.885"], "saddle 2": ["O 0.574 1.392 -0.948", "Si -1.070 1.072 -0.967", "O -1.340 2.186 0.375", "N -1.659 -0.365 -0.021", "Si -2.191 -1.850 -0.839", "F -0.711 -0.074 -2.288", "F 2.315 -1.216 0.565", "N 1.812 -1.260 -2.011", "O 0.120 -0.925 1.679", "O 2.871 1.248 1.529", "O 0.201 1.630 2.517", "H 0.848 2.019 -0.263", "H -2.037 1.738 -1.869", "H -2.262 2.438 0.525", "H -2.362 -0.061 0.662", "H -3.085 -1.577 -1.985", "H -2.946 -2.625 0.177", "H -1.013 -2.637 -1.260", "H 1.030 -1.078 1.220", "H 0.882 -0.830 -2.175", "H 2.033 -1.247 -0.968", "H 1.813 -2.225 -2.358", "H 2.523 -0.726 -2.521", "H 0.199 -0.059 2.163", "H -0.698 -0.687 0.836", "H 2.727 0.351 1.146", "H 2.002 1.478 1.913", "H -0.434 1.930 1.809", "H -0.144 1.963 3.359"], "intermediate 2": ["O -0.854 -0.684 -0.941", "Si -1.270 0.892 -1.258", "O -0.108 2.097 -1.099", "N -1.563 1.100 0.741", "Si -2.702 -0.058 1.502", "F -1.040 0.765 -2.948", "F 2.785 -1.203 -0.853", "N 0.967 -1.790 0.963", "O 0.957 -1.883 -2.563", "O 1.015 0.770 2.242", "O 2.397 1.267 -0.037", "H 1.038 -1.095 1.725", "H -2.690 1.266 -1.417", "H 0.206 2.435 -1.952", "H -0.654 1.061 1.240", "H -1.933 -1.261 1.876", "H -3.760 -0.377 0.521", "H -3.291 0.574 2.703", "H -1.895 2.063 0.871", "H 0.915 -2.740 1.338", "H 0.121 -1.559 0.409", "H -0.334 -1.136 -1.657", "H 1.792 -1.669 0.308", "H 1.115 -1.437 -3.408", "H 1.718 -1.610 -1.971", "H 1.628 1.031 1.505", "H 1.306 1.263 3.023", "H 2.567 0.353 -0.394", "H 1.568 1.562 -0.469"], "saddle 3": ["O 0.065 -0.298 -1.105", "Si -0.185 -1.526 -0.051", "O -0.217 -1.114 1.545", "N -2.485 -0.662 -0.122", "Si -2.996 -0.379 -1.778", "F 1.307 -2.257 -0.040", "F 2.208 -0.102 -2.319", "N 3.686 -0.219 -0.196", "O 1.950 0.804 1.823", "O -1.426 1.186 2.401", "O -0.016 2.101 0.221", "H -0.091 2.882 -0.346", "H -0.967 -2.689 -0.484", "H -1.046 1.687 1.642", "H -2.530 0.178 0.461", "H -4.477 -0.384 -1.910", "H -2.484 0.942 -2.202", "H -2.456 -1.458 -2.637", "H 1.414 1.450 1.317", "H 3.125 -0.172 -1.111", "H -3.018 -1.388 0.365", "H 4.552 0.322 -0.276", "H 3.102 0.167 0.581", "H 1.335 0.049 1.921", "H 3.923 -1.192 0.017", "H -2.368 1.411 2.420", "H -0.819 -0.400 1.862", "H -0.045 1.314 -0.379", "H 0.958 -0.252 -1.618"], "the products' complex": ["O -2.560 -1.400 -1.579", "Si -3.086 -1.170 -0.071", "O -1.920 -0.850 1.019", "N 2.586 0.842 -0.005", "Si 2.725 0.829 1.728", "F -3.825 -2.560 0.327", "F -0.650 -0.104 -2.495", "N 0.042 1.949 -0.914", "O 0.402 -2.058 0.914", "O 1.325 -1.501 -1.564", "O -1.444 1.839 1.536", "H -1.784 -0.852 -1.961", "H -4.110 -0.127 0.066", "H -1.032 -1.330 0.984", "H 3.367 1.268 -0.507", "H 3.643 -0.211 2.270", "H 3.232 2.162 2.137", "H 1.384 0.601 2.315", "H -0.573 2.010 -0.076", "H 2.350 -0.043 -0.466", "H 0.065 2.852 -1.395", "H 1.008 1.686 -0.595", "H -0.302 1.197 -1.565", "H 0.764 -1.914 -0.001", "H 0.300 -3.017 1.002", "H 0.577 -0.991 -1.989", "H 1.476 -2.271 -2.131", "H -2.304 2.284 1.571", "H -1.656 0.882 1.444"], "saddle 4": ["O 1.123 -1.693 -1.767", "Si 0.050 -0.462 -1.561", "O 0.968 0.897 -1.631", "N -0.526 -0.811 0.145", "Si -1.165 -2.482 0.470", "F -1.577 1.213 -1.210", "F 1.546 -0.450 1.692", "N 1.604 2.172 1.384", "O -3.798 -0.155 -0.871", "O 3.114 -1.730 0.066", "O -1.037 2.880 0.712", "H 1.926 2.664 2.223", "H -0.970 -0.740 -2.568", "H 0.445 1.710 -1.538", "H 0.304 -0.645 0.813", "H -1.877 -2.930 -0.742", "H -2.069 -2.368 1.630", "H 0.006 -3.328 0.763", "H -1.227 -0.099 0.389", "H 1.636 1.123 1.540", "H 0.620 2.460 1.161", "H 1.912 -1.737 -1.161", "H 2.214 2.421 0.599", "H -2.987 0.389 -1.041", "H -3.731 -0.892 -1.496", "H 2.604 -1.218 0.754", "H 3.864 -1.165 -0.173", "H -1.668 2.727 1.431", "H -1.304 2.249 -0.013"]}, "run_times": ["search by a learned potential (OrbMol-v2) plus a model of solvation (29 atoms): 1,047 s on 32 vCPUs (AMD EPYC).", "convergence of saddles, with the descents to their ends, by B3LYP-D4 in C-PCM water, in PySCF, 8 runs (29 atoms): 410 to 821 s each on 8 vCPUs (AMD EPYC, Intel Xeon).", "relaxation of the lowest candidates by B3LYP-D4 in C-PCM water, in PySCF, 5 runs (29 atoms): 452 to 571 s each on 8 vCPUs (AMD EPYC, Intel Xeon).", "vibrations by B3LYP-D4 in C-PCM water, in PySCF, 9 runs (17 to 29 atoms): 161 to 1,481 s each on 16 vCPUs (AMD EPYC, Intel Xeon).", "def2-TZVPD single points in PySCF, in four functionals in SMD water, and in ωB97M-V also in C-PCM and a vacuum, 14 runs (2 to 29 atoms): 11 to 1,887 s each on 4 vCPUs (AMD EPYC, Intel Xeon).", "search by a learned potential (OrbMol-v2) plus a model of solvation, 2 runs (12 to 17 atoms): 86 to 483 s each on 16 vCPUs (AMD EPYC).", "relaxation of the lowest candidates by B3LYP-D4 in C-PCM water, in PySCF, 5 runs (2 to 17 atoms): 12 to 150 s each on 4 vCPUs (AMD EPYC).", "vibrations by B3LYP-D4 in C-PCM water, in PySCF, 4 runs (2 to 12 atoms): 7 to 187 s each on 4 vCPUs (AMD EPYC).", "search by a learned potential (OrbMol-v2) plus a model of solvation, 3 runs (2 to 7 atoms): 11 to 138 s each on 4 vCPUs (AMD EPYC)."]}